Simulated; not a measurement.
{"formula": "Pm4N2S3", "space_group": "C2/m", "property": "relaxed structure and formation energy", "method": {"name": "r²SCAN", "program": "our DFT code", "known_error": "On compounds of trivalent lanthanides with 4f in the core in our tests, it missed measured volumes by 1.5% and five formation enthalpies by 0.1 eV per atom on average. Its competing phases and elements may have used any of our builds. Put on one zero, their energies agreed within 0.13 meV per atom in nine of ten, but about one magnetic run in fifty ended in another state."}, "notes": ["A learned potential took the relaxation's first steps, and DFT finished it. No distortion of lower symmetry was looked for, except any that an order of spins or orbitals brings, so the crystal may be unstable against one.", "The hull is built from a list of measured and predicted phases of these elements, in the same method. Most of those were relaxed by a learned potential and then loosely by DFT, which in a few left the potential's cell as it was.", "The density takes Pm's mass number as 145.", "A label such as Pm1 counts that element's sites, in the structure's order.", "The formation energy is relative to double hcp Pm, N₂ molecules and orthorhombic S₈.", "Pm is calculated as trivalent, with its 4f electrons held in the core, so their moment and levels are left out. Its PAW file is pslibrary's, regenerated with an added f projector that was set by agreement with VASP.", "Holding 4f in the core leaves false steps in formation energy from one lanthanide to the next. The energy above the hull mostly cancels these steps. A frozen 4f shell overstates the lanthanides' contraction. In our r²SCAN tests against measured cells, insulators' volumes were typically 2% too large with Pr or Nd and 1 to 2% too small with Dy to Tm, against 0.5% too large with Y, La or Lu.", "Promethium has no stable isotope, so this crystal is radioactive.", "The gap in r²SCAN is typically 20 to 30% too narrow, by our tests."], "structure": {"cell": {"a": 13.352, "b": 3.959, "c": 10.225, "beta": 128.94}, "sites": [["Pm", "4i", 0.2447, 0, 0.3531], ["Pm", "4i", 0.4366, 0, 0.1436], ["N", "4i", 0.3539, 0, 0.6399], ["S", "2a", 0, 0, 0], ["S", "4i", 0.1692, 0, 0.7808]], "relaxed_in": "r²SCAN", "before_relaxation": {"source": "a calculated one from the Alexandria database", "space_group": "C2/m", "cell": {"a": 13.371, "b": 3.962, "c": 10.229, "beta": 128.85}, "sites": [["Pm", "4i", 0.2442, 0, 0.3524], ["Pm", "4i", 0.4366, 0, 0.1438], ["N", "4i", 0.3537, 0, 0.6397], ["S", "2a", 0, 0, 0], ["S", "4i", 0.1695, 0, 0.7814]]}}, "values": {"formation_energy_eV_per_atom": -2.14, "energy_above_hull_meV_per_atom": 0, "band_gap_eV": 1.53, "gap_is_direct": false, "least_direct_gap_eV": 1.57, "density_g_per_cm3": 5.56, "volume_Å3_per_atom": 23.35, "magnetic_order_without_4f_moments": "none", "dimensions_of_bonding": 3, "is_polar": false, "nearest_neighbours_Å": {"Pm–N": 2.22, "Pm–S": 2.81}, "neighbours": {"Pm1": "3 N (1 at 2.31 and 2 at 2.40 Å) and 3 S (1 at 2.98 and 2 at 3.01 Å)", "Pm2": "1 N at 2.22 Å and 5 S (2 at 2.81, 2 at 2.89 and 1 at 3.14 Å) [PmNS₅ octahedron, uneven bonds, angles 83 to 105°]", "N": "4 Pm (1 at 2.22, 1 at 2.31 and 2 at 2.40 Å)", "S1": "6 Pm (4 at 2.89 and 2 at 2.98 Å)", "S2": "5 Pm (2 at 2.81, 2 at 3.01 and 1 at 3.14 Å)"}, "shortest_distances_of_other_pairs_Å": {"Pm–Pm": 3.53}, "lowest_mixture_of_other_formulas": [{"formula": "Pm3NS3", "space_group": "Pnma", "share_of_atoms": 0.778, "formation_energy_eV_per_atom": -2.236, "structure_is_by_analogy": true}, {"formula": "PmN", "space_group": "Fm-3m", "share_of_atoms": 0.222, "formation_energy_eV_per_atom": -1.671, "structure_is_from": "the Materials Project"}], "energy_above_that_mixture_meV_per_atom": -30}, "notes_on_the_results": {"notes": ["Through its 3 N and 3 S, Pm1 shares edges with 9 Pm, and corners with 4 Pm (Pm–N/S–Pm 131 to 180°). Through its 1 N and 5 S, Pm2 shares edges with 10 Pm, and corners with 5 Pm (Pm–N/S–Pm 131 to 180°).", "Learned potentials relaxed some other structures of this formula and put them higher, and DFT didn't calculate them, so one may still be lower. The nearest are in space groups C2/c and Pnnm, and are estimated to lie about 15 and 20 meV per atom higher.", "The relaxed crystal is itself among the listed phases, one built by analogy with a form of Sm₄N₂S₃.", "No moments survive from a start with parallel spins.", "The band gap is indirect, from the zone-boundary point k = (1, 0, −0.5) to the zone-boundary point k = (1, 0, 0). The least direct gap lies at the zone-boundary point k = (1, 0, −0.5). Here k is in the reciprocal axes of the conventional cell."]}, "run_times": {"relaxation_and_ground_state": ["The learned potential PET-OMat, first guess at the structure, which DFT may not use (9 atoms): 9 s on 4 vCPUs (AMD EPYC).", "Our DFT code, r²SCAN single point, 2 runs (9 atoms): 16 s (48 k-points, spin-polarised) and 17 s (180 k-points) on 4 vCPUs (Intel Xeon).", "Our DFT code, r²SCAN relaxation (9 atoms, 48 k-points, 6 steps): 26 s on 4 vCPUs (Intel Xeon).", "Our DFT code, r²SCAN single point with band energies (9 atoms, 48 k-points, bands at 115 k-points): 9 s on 16 vCPUs (Intel Xeon).", "Our DFT code, r²SCAN single point with band energies (9 atoms, 48 k-points, bands at 39 k-points): 13 s on 4 vCPUs (Intel Xeon).", "Together these used 7.8 vCPU-minutes."]}}